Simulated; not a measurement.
{"formula": "RuPd3Pt12", "space_group": "P4/mmm", "property": "relaxed structure and formation energy", "method": {"name": "r²SCAN", "program": "dft", "known_error": "On alloys and other crystals with few anions or none in our tests, it missed measured formation enthalpies by 0.05 eV per atom and volumes by 1.5% on average. Its competing phases and elements may have used any of our builds. Put on one zero, their energies agreed within 0.13 meV per atom in nine of ten, but about one magnetic run in fifty ended in another state."}, "notes": ["A learned potential took the relaxation's first steps, and DFT finished it. No distortion of lower symmetry was looked for, except any that an order of spins or orbitals brings, so the crystal may be unstable against one.", "The values with spin–orbit coupling rest on a further run, with no atom moved and the spins started along c. All the others leave it out.", "The hull is built from a list of measured and predicted phases of these elements, in the same method. Most of those were relaxed by a learned potential and then loosely by DFT, which in a few left the potential's cell as it was.", "In our tests the cohesive energies of 22 transition metals missed by 0.4 eV per atom on average, and a compound carries its elements' errors in proportion.", "The states at the Fermi level are averaged over about 0.1 eV.", "A label such as Pd1 counts that element's sites, in the structure's order.", "The formation energy is relative to hcp Ru, fcc Pd (ferromagnetic in r²SCAN, unlike the real metal; the moments lower that metal by about 10 meV per Pd atom) and fcc Pt.", "Our list of phases has no other structure of this formula, so none was compared.", "The magnetic orders were compared without spin–orbit coupling, which is strong on Ru, and can change which is lowest.", "r²SCAN can give a metal moments that are too large, or that the real one lacks, and can choose the wrong order."], "structure": {"cell": {"a": 3.925, "c": 15.714}, "sites": [["Ru", "1a", 0, 0, 0], ["Pd", "1b", 0, 0, 0.5], ["Pd", "2g", 0, 0, 0.2488], ["Pt", "1c", 0.5, 0.5, 0], ["Pt", "1d", 0.5, 0.5, 0.5], ["Pt", "2h", 0.5, 0.5, 0.2495], ["Pt", "4i", 0, 0.5, 0.1226], ["Pt", "4i", 0, 0.5, 0.3749]], "relaxed_in": "r²SCAN", "before_relaxation": {"source": "a calculated one from the Alexandria database", "space_group": "P4/mmm", "cell": {"a": 3.95, "c": 15.856}, "sites": [["Ru", "1a", 0, 0, 0], ["Pd", "1b", 0, 0, 0.5], ["Pd", "2g", 0, 0, 0.2474], ["Pt", "1c", 0.5, 0.5, 0], ["Pt", "1d", 0.5, 0.5, 0.5], ["Pt", "2h", 0.5, 0.5, 0.2491], ["Pt", "4i", 0, 0.5, 0.1217], ["Pt", "4i", 0, 0.5, 0.3742]]}}, "values": {"formation_energy_eV_per_atom": -0.019, "energy_above_hull_meV_per_atom": 9, "cohesive_energy_eV_per_atom": 5.44, "band_gap_eV": 0.0, "states_at_fermi_level_per_eV_per_atom": 1.47, "unenhanced_sommerfeld_coefficient_mJ_per_K2_per_mol_of_atoms": 3.47, "density_g_per_cm3": 18.94, "volume_Å3_per_atom": 15.13, "magnetic_order": "ferromagnetic", "kind_of_order_is_decided_in_this_method": true, "net_moment_μB_per_formula_unit": 5.37, "formation_energy_with_spin_orbit_eV_per_atom": -0.02, "band_gap_with_spin_orbit_eV": 0.0, "states_at_fermi_level_with_spin_orbit_per_eV_per_atom": 1.49, "dimensions_of_bonding": 3, "is_polar": false, "nearest_neighbours_Å": {"Pt–Pt": 2.75, "Ru–Pt": 2.75, "Pd–Pt": 2.78}, "neighbours": {"Ru": "12 Pt (8 at 2.75 and 4 at 2.78 Å) [cuboctahedron]", "Pd1 and Pd2": "12 Pt at 2.78 to 2.79 Å [cuboctahedron]", "Pt1": "8 Pt at 2.75 Å and 4 Ru at 2.78 Å [cuboctahedron]", "Pt2, Pt3 and Pt5": "4 Pd at 2.78 to 2.79 Å and 8 Pt at 2.78 to 2.80 Å [cuboctahedron]", "Pt4": "2 Ru at 2.75 Å, 8 Pt (2 at 2.75, 4 at 2.78 and 2 at 2.80 Å) and 2 Pd at 2.79 Å [cuboctahedron]"}, "shortest_distances_of_other_pairs_Å": {"Ru–Pd": 3.91, "Ru–Ru": 3.92, "Pd–Pd": 3.92}, "lowest_mixture_of_other_formulas": [{"formula": "PdPt3", "space_group": "Cmmm", "share_of_atoms": 0.75, "formation_energy_eV_per_atom": -0.03, "structure_is_from": "Alexandria"}, {"formula": "RuPt", "space_group": "P4/nmm", "share_of_atoms": 0.125, "formation_energy_eV_per_atom": -0.037, "structure_is_from": "Alexandria"}, {"formula": "Pt", "share_of_atoms": 0.125}], "energy_above_that_mixture_meV_per_atom": 9}, "run_times": {"relaxation_and_ground_state": ["The learned potential PET-MAD, first guess at the structure, which DFT may not use (16 atoms): 14 s on 4 vCPUs (Intel Xeon).", "r²SCAN single point (16 atoms, 32 k-points, spin-polarised): 10 min on 4 vCPUs (Intel Xeon).", "r²SCAN single point (32 atoms, 324 k-points, spin-polarised): 25 min on 32 vCPUs (Intel Xeon).", "r²SCAN relaxation (16 atoms, 196 k-points, spin-polarised, 5 steps): 49 s on 16 vCPUs (Intel Xeon).", "r²SCAN single point, 4 runs (16 atoms, light settings): from 31 s (196 k-points) to 93 s (196 k-points, spin-polarised) on 4 vCPUs (Intel Xeon), summing to 4.9 min.", "r²SCAN single point, 9 runs (spin-polarised): from 30 s (32 atoms, 98 k-points, light settings) to 3.4 min (32 atoms, 576 k-points) on 16 vCPUs (Intel Xeon), summing to 9.7 min.", "r²SCAN single point with band energies (16 atoms, 1,152 k-points, bands at 111 k-points, spin-polarised): 3.5 min on 16 vCPUs (Intel Xeon).", "r²SCAN single point with density of states (16 atoms, 98 k-points, 784-point k-mesh for the density of states, spin-polarised): 21 s on 16 vCPUs (AMD EPYC).", "r²SCAN+SOC single point with density of states (16 atoms, 98 k-points, 784-point k-mesh for the density of states): 2.0 min on 16 vCPUs (Intel Xeon).", "Together these used 19 vCPU-hours."]}}